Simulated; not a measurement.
{"formula": "TaCoRuSn", "space_group": "F-43m", "property": "effective masses", "method": {"name": "r²SCAN without spin–orbit coupling or phonons, as the bare bands' conductivity masses, averaged over each edge's carriers at 300 K", "program": "The DFT code and BoltzTraP2 26.3.1", "known_error": "We have no test on magnets, whose masses depend strongly on the functional."}, "notes": ["The distance to the next band is the least at one k-point, among the states within 0.1 eV of the edge.", "A density-of-states mass is that of one band with both spins which would hold as many carriers.", "Spin–orbit coupling on its heavy atoms can change the masses markedly.", "The moments are held in their order, which a real crystal may have lost at 300 K. Another order, even of nearly the same energy, can halve or double a heavy mass.", "Coordinates of k are in the reciprocal axes of the conventional cell.", "The remaining notes are on the crystal's structure and ground state.", "r²SCAN puts the magnetic metals Cr, Fe and Co too low in energy beside many of their compounds, so one that has been made can seem unstable, most of all where that element is among its competing phases.", "In an intermetallic compound, boride, carbide or silicide of a transition metal, the gap in r²SCAN can be too wide as well as too narrow.", "r²SCAN can choose the wrong magnetic order, or give one to a crystal that really has none."], "caution": "Some of these results are doubtful; see the notes after them.", "structure": {"cell": {"a": 6.274}, "sites": [["Ta", "4a", 0, 0, 0], ["Co", "4c", 0.25, 0.25, 0.25], ["Ru", "4d", 0.75, 0.75, 0.75], ["Sn", "4b", 0.5, 0.5, 0.5]], "relaxed_in": "r²SCAN", "starting_structure": "a calculated one from the Open Quantum Materials Database"}, "values": {"electron_mass_mₑ": 0.41, "electron_density_of_states_mass_mₑ": 0.55, "effective_density_of_conduction_states_at_300_K_per_cm3": 1e+19, "conduction_bottom_at": "X", "distance_to_the_next_conduction_band_of_its_spin_eV": 0.1, "distance_to_the_conduction_bottom_of_the_other_spin_eV": 0.09, "hole_mass_mₑ": 0.93, "hole_density_of_states_mass_mₑ": 4.0, "effective_density_of_valence_states_at_300_K_per_cm3": 2e+20, "valence_top_at": "near k = (0.39, 0.39, 0.01)", "distance_to_the_next_valence_band_of_its_spin_eV": 0.0, "distance_to_the_valence_top_of_the_other_spin_eV": 0.26}, "ground_state": {"method": "r²SCAN", "program": "dft", "energy_above_hull_meV_per_atom": 22, "magnetic_order": "ferromagnetic"}, "notes_on_the_results": {"notes": ["HSE06 puts the valence top at L, so the holes' masses may differ from these.", "The gap of these bands, 0.37 eV, is well under HSE06's, 0.88, but HSE06 can overstate the gaps of such compounds, so either may be the nearer.", "The real crystal may be a metal, without these band edges."]}, "run_times": {"this_property": ["r²SCAN single point with band energies, 7 runs (4 atoms, 9×9×9 k-mesh, spin-polarised): from 8 s (bands at 1 k-point) to 38 s (bands at 320 k-points) on 4 vCPUs (AMD EPYC), summing to 2.6 min.", "BoltzTraP2, band interpolation and Boltzmann transport (4 atoms, 8 bands, 694 irreducible k-points): 46 s on 4 vCPUs (AMD EPYC).", "Together these used 13 vCPU-minutes."]}}